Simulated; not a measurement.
{"formula": "La2CoC4", "space_group": "Ibam", "property": "Bader charges", "method": {"name": "r²SCAN, with Bader's analysis of the density", "program": "our DFT code", "known_error": "In our tests on over 100 crystals, our DFT code's and VASP's mean charges of an element differed by 0.01 e in the median, and by about 0.3 e at most, in perchlorates, where our DFT code's match a calculation with all the electrons."}, "notes": ["Sites are numbered by element in the order of the structure's list, and are given only where an element's atoms differ by 0.05 e or more.", "A Bader charge is not an oxidation state: in a salt it's usually smaller, and in an alloy it also counts how the atoms share the space.", "Our own script averages the atoms' charges, and gives any maximum of the density on a bond between two like atoms of a non-metal or metalloid to those atoms.", "Electrons between the atoms, as in an electride, count as an atom's unless the density has a maximum there.", "The remaining notes are on the crystal's structure and ground state.", "r²SCAN puts the magnetic metals Cr, Fe and Co too low in energy beside many of their compounds, so one that has been made can seem unstable, most of all where that element is among its competing phases.", "r²SCAN can give a metal moments that are too large, or that the real one lacks, and can choose the wrong order."], "structure": {"cell": {"a": 7.513, "b": 10.634, "c": 5.299}, "sites": [["La", "8j", 0.1724, 0.356, 0], ["Co", "4a", 0, 0, 0.25], ["C", "8j", 0.1612, 0.0775, 0], ["C", "8j", 0.1698, 0.6191, 0]], "relaxed_in": "r²SCAN", "starting_structure": "a calculated one from the Alexandria database"}, "values": {"mean_charges_e": {"La": 1.71, "Co": 0.47, "C": -0.97}, "charges_of_unlike_sites_e": {"C1": -0.89, "C2": -1.06}, "mean_basin_volumes_Å3": {"La": 20.6, "Co": 12.3, "C": 13.1}}, "ground_state": {"method": "r²SCAN", "program": "our DFT code", "energy_above_hull_meV_per_atom": 73, "magnetic_order": "ferromagnetic"}, "run_times": {"this_property": ["Our DFT code, r²SCAN single point with Bader charges (14 atoms, 640 k-points, spin-polarised): 49 s on 16 vCPUs (AMD EPYC)."]}}